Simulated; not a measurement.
{"formula": "CsSc(SeO3)2", "space_group": "Pnma", "property": "relaxed structure and ground state", "method": {"name": "PBE+D3", "program": "dft", "in_general": "The crystal is relaxed with density functional theory in a plane-wave PAW code, using PBE+D3, with spin. That is PBE, a GGA functional, with the D3(BJ) correction for dispersion forces. DFT starts from a learned potential's guess (PET-MAD or PET-OMat) where that lies near the starting structure, and from the starting structure too where the guess goes far. A few collinear magnetic orders are tried wherever a moment survives, and the relaxation keeps the starting symmetry unless such an order lowers it. All this is at 0 K, for perfectly ordered crystals, without zero-point energy, spin–orbit coupling or a Hubbard U."}, "values": {"volume_Å3_per_atom": 17.41, "density_g_per_cm3": 4.12, "formation_energy_eV_per_atom": -1.796, "band_gap_eV": 4.27, "least_direct_gap_eV": 4.28, "magnetic_order": "none"}, "structure": {"cell": {"a": 17.683, "b": 5.655, "c": 6.963}, "sites": [["Cs", "4c", 0.1061, 0.25, 0.1308], ["Sc", "4c", 0.3707, 0.25, 0.1512], ["Se", "4c", 0.0306, 0.25, 0.6099], ["Se", "4c", 0.2507, 0.25, 0.5939], ["O", "4c", 0.3181, 0.25, 0.4166], ["O", "4c", 0.4332, 0.25, 0.884], ["O", "8d", 0.0516, 0.0123, 0.7558], ["O", "8d", 0.1958, 0.0145, 0.5249]], "relaxed_in": "PBE+D3", "starting_structure": "a measured one from the Crystallography Open Database", "before_relaxation": {"space_group": "Pnma", "cell": {"a": 17.48, "b": 5.604, "c": 6.992}, "sites": [["Cs", "4c", 0.1062, 0.25, 0.1306], ["Sc", "4c", 0.3698, 0.25, 0.1471], ["Se", "4c", 0.0311, 0.25, 0.6101], ["Se", "4c", 0.2518, 0.25, 0.5848], ["O", "4c", 0.3151, 0.25, 0.407], ["O", "4c", 0.4344, 0.25, 0.8851], ["O", "8d", 0.0524, 0.0128, 0.7529], ["O", "8d", 0.1965, 0.0184, 0.5241]]}}, "measured": ["Measured at 298 K: a = 17.480 Å, b = 5.604 Å and c = 6.992 Å (Song and Ok, Inorganic Chemistry, 2015; COD 4342921). The relaxed volume is 1.7% larger. In the measured cell, the relaxed fractional coordinates put every atom within 0.09 Å of its measured place."], "notes_on_the_results": {"notes": ["Relaxed CsSc(SeO₃)₂: space group Pnma, 40 atoms in the primitive cell, 17.41 Å³ per atom, 4.12 g/cm³", "Neighbours: Cs has 12 O at 3.09 to 3.88 Å and 4 Se (1 at 3.59, 2 at 3.80 and 1 at 3.86 Å) [3 more Se at 4.12 to 4.13 Å]. Sc has 6 O at 2.07 to 2.16 Å [ScO₆ octahedron, angles 86 to 97°]. Se1 has 3 O at 1.72 Å and 1 Cs at 3.59 Å. Se2 has 3 O at 1.72 Å and 2 Cs at 3.80 Å. O1 and O2 have 1 Se at 1.72 Å, 1 Sc at 2.07 to 2.16 Å (Se–O–Sc 119 to 163°) and 2 Cs at 3.40 to 3.47 Å. O3 has 1 Se at 1.72 Å, 1 Sc at 2.15 Å (Se–O–Sc 118°) and 2 Cs at 3.09 and 3.26 Å. O4 has 1 Se at 1.72 Å, 1 Sc at 2.10 Å (Se–O–Sc 139°) and 2 Cs at 3.44 and 3.88 Å.", "Formation energy: −1.796 eV per atom, from bcc Cs (space group Im-3m), hcp Sc (space group P6_3/mmc), trigonal Se (space group P3_121) and O₂ molecules.", "Magnetism: no moments survive from a start with parallel spins.", "Band gap (PBE+D3): 4.27 eV, indirect, from a point near k = (0, 0.26, 0.22) to the zone-boundary point k = (0, 0.5, 0.5). The least direct gap is 4.28 eV, at a point near k = (0, 0.43, 0.35). Here k is in the reciprocal axes of the conventional cell."]}, "run_times": {"this_calculation": ["The learned potential PET-MAD, first guess at the structure, which DFT may not use (40 atoms): 14 s on 4 vCPUs (AMD EPYC).", "PBE+D3 single point (40 atoms, 16 k-points, spin-polarised): 99 s on 4 vCPUs (Intel Xeon).", "PBE+D3 single point (40 atoms, 72 k-points): 32 s on 16 vCPUs (Intel Xeon).", "PBE+D3 relaxation (40 atoms, 16 k-points, 6 steps): 17 s on 16 vCPUs (AMD EPYC).", "PBE+D3 single point with band energies, 3 runs (40 atoms, 16 k-points): from 15 s (bands at 22 k-points) to 25 s (bands at 35 k-points) on 16 vCPUs (AMD EPYC), summing to 57 s.", "s-dftd3, D3 dispersion energies at several volumes (40 atoms): 2 s on 4 vCPUs (AMD EPYC).", "Together these used 36 vCPU-minutes."]}}